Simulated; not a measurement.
{"formula": "CrSnO(BO3)", "space_group": "Pnma", "property": "magnetic ground state among collinear orders", "method": {"name": "r²SCAN+U (U = 1 eV on Cr)", "program": "dft", "known_error": "On oxides and halides with a U in our tests, it told rightly whether a magnet has a net moment or is an antiferromagnet in 158 of 184, missed measured ordered moments by 0.3 μB on average, and gave an order to 10 of 11 that really have none. Its competing phases and elements may have used one too. Put on one zero, their energies agreed within 0.13 meV per atom in nine of ten, but about one magnetic run in fifty ended in another state."}, "notes": ["The moments are spins alone, and a site's is that within a sphere whose radius is about 0.4 of its atom's shortest bond.", "The values with spin–orbit coupling rest on a further run, with no atom moved and the spins started along c. All the others leave it out.", "In our tests on oxides, the gap in r²SCAN with a U missed measured ones by 0.5 eV on average, and was about as often too wide as too narrow."], "caution": "Some of these results are doubtful; see the notes after them.", "structure": {"cell": {"a": 7.255, "b": 5.869, "c": 7.888}, "sites": [["Cr", "4a", 0, 0, 0], ["Sn", "4c", 0.092, 0.25, 0.3607], ["B", "4c", 0.2792, 0.25, 0.7705], ["O", "4c", 0.1642, 0.25, 0.9091], ["O", "4c", 0.3978, 0.25, 0.3676], ["O", "8d", 0.162, 0.5469, 0.2012]], "relaxed_in": "r²SCAN+U (U = 1 eV on Cr)", "starting_structure": "a guess, made by putting other elements into another crystal's structure, and relaxing or resizing it with learned potentials"}, "values": {"magnetic_order": "antiferromagnetic", "kind_of_order_is_decided_in_this_method": true, "net_moment_μB_per_formula_unit": 0.0, "site_moments_μB": {"Cr": [2.39, -2.39]}, "with_spin_orbit": {"sizes_of_spin_moments_μB": {"Cr": 2.39}}, "without_it_on_the_same_k_points": {"sizes_of_spin_moments_μB": {"Cr": 2.39}}, "list_of_orders": [{"order": "the ground state's order (spins opposed in all of the Cr–Cr pairs at 2.95 Å, none at 5.35 Å and none at 7.25 Å)", "energy_meV_per_magnetic_atom": -4.7}, {"order": "spins opposed in all of the Cr–Cr pairs at 2.95 Å, half at 5.35 Å and none at 7.25 Å", "energy_meV_per_magnetic_atom": -4.4}, {"order": "spins opposed in all of the Cr–Cr pairs at 2.95 Å, half at 5.35 Å and all at 7.25 Å", "energy_meV_per_magnetic_atom": -4.4}, {"order": "spins opposed in half of the Cr–Cr pairs at 2.95 Å, half at 5.35 Å and none at 7.25 Å", "energy_meV_per_magnetic_atom": -4.2}, {"order": "parallel spins", "energy_meV_per_magnetic_atom": 0}]}, "ground_state": {"method": "r²SCAN+U", "program": "dft", "energy_above_hull_meV_per_atom": 0}, "notes_on_the_results": {"notes": ["By their coarse meshes of k-points, the list's energies can be several meV off.", "Spins are opposed in all of the Cr–Cr pairs at 2.93 Å. The spins form alternating (010) layers, 2.9 Å apart.", "This is the lowest state found from 15 collinear starts. The list's distances and energies, per Cr, are from rougher runs with fewer k-points, on the structure relaxed from parallel spins. With the two compared states relaxed and with the full k-points, this state lies 6.2 meV per Cr below parallel spins. The list leaves out further states, from −3.8 up."]}}